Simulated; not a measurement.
{"formula": "Ti5Rh4Ga", "space_group": "P4/mmm", "property": "orbital make-up of the electronic states", "method": {"name": "r²SCAN, with Löwdin's projections of the states", "program": "our DFT code", "known_error": "In our tests on 61 crystals, our DFT code and VASP agreed within 0.05 eV on a centre and 1 point on a share nine times in ten, but another choice of orbitals often changes a share by 10 to 60% of itself, and typically moves a centre by 0.1 eV, or by 0.3 for an early metal's d and 0.7 for a metal's p."}, "notes": ["Our DFT code projects the states on free atoms' orbitals, made orthogonal by Löwdin's method, and our own script averages over energy, so counts and shares are approximate.", "A shell's centre is the mean energy of the middle 80% of its filled states, over all its element's atoms, and its marks are the means around their 10% and 90% points. Its count includes its share of the bonds, so a formally empty shell has one too.", "Energies are from the Fermi level, and states are counted down to −12 eV, or −17 for Ti 3d, Ga 4s and Ga 4p. A shell may have gaps between its marks, so its centre is a mean and needn't be a level. Weight in a distant band can pull a mark far out, and the centre too.", "Densities of states are of both spins, and are converged to about 5%, except beside narrow peaks and in dips. Those at the Fermi level are averaged over about 0.1 eV, so beside a steep edge they take in its tail.", "The rest of the states lies in shells that aren't named, such as most elements' outer s, or in no orbital, as between the atoms. Most metals' empty p shells aren't projected on, so their neighbours' counts and shares take in part of that weight."], "caution": "The crystal's structure or ground state is in some doubt; see the notes after the results.", "structure": {"cell": {"a": 3.198, "c": 14.589}, "sites": [["Ti", "1a", 0, 0, 0], ["Ti", "2g", 0, 0, 0.1986], ["Ti", "2g", 0, 0, 0.3963], ["Rh", "2h", 0.5, 0.5, 0.0998], ["Rh", "2h", 0.5, 0.5, 0.3002], ["Ga", "1d", 0.5, 0.5, 0.5]], "relaxed_in": "r²SCAN", "starting_structure": "a calculated one from the Alexandria database"}, "values": {"filled_shells": {"Ti 3d": {"electrons_per_atom": 2.8, "centre_eV": -2.52, "lower_mark_eV": -4.8, "upper_mark_eV": -0.3}, "Rh 4d": {"electrons_per_atom": 8.3, "centre_eV": -3.51, "lower_mark_eV": -4.9, "upper_mark_eV": -1.7}, "Ga 4s": {"electrons_per_atom": 1.2, "centre_eV": -7.38, "lower_mark_eV": -9.4, "upper_mark_eV": -3.6}, "Ga 4p": {"electrons_per_atom": 2.5, "centre_eV": -3.38, "lower_mark_eV": -6.7, "upper_mark_eV": -1.3}}, "states_at_the_fermi_level_per_eV_per_atom": 1.05, "mean_states_per_eV_per_atom_in_ranges_from_the_fermi_level": {"−1.5 to 0 eV": 0.55, "−0.3 to 0 eV": 0.94, "0 to 0.3 eV": 1.24, "0 to 1.5 eV": 1.53}, "shares_at_the_fermi_level_percent": {"Ti 3d": 64, "Rh 4d": 25, "Ga 4p": 1, "the rest": 9}, "states_at_the_fermi_level_per_eV_per_atom_of_its_element": {"Ti 3d": 1.33, "Rh 4d": 0.67, "Ga 4s": 0.039, "Ga 4p": 0.12}}, "ground_state": {"method": "r²SCAN", "program": "our DFT code", "energy_above_hull_meV_per_atom": 81, "magnetic_order": "ferromagnetic", "kind_of_order_is_decided_in_this_method": false}, "notes_on_the_results": {"notes": ["Within 1.5 eV of the Fermi level the density of states, per eV and atom and averaged over about 0.1 eV, is highest (1.72) at +0.80 eV. Within 1.5 eV of the Fermi level it is lowest (0.33) at −0.85 eV.", "The remaining notes are on the crystal's structure and ground state.", "The magnetic order is undecided, since the lowest states are too close to rank with confidence. DFT often gives a metal weak moments that the real one lacks, so this one's may not be real."]}, "run_times": {"this_property": ["Our DFT code, r²SCAN single point with density of states, 2 runs (10 atoms, 2,205-point k-mesh for the density of states, spin-polarised): 43 s (363 k-points) and 88 s (1,156 k-points) on 16 vCPUs (AMD EPYC)."]}}